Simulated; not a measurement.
{"formula": "Ni3AuC", "space_group": "Pm-3m", "property": "electric field gradients and quadrupole couplings", "method": {"name": "r²SCAN", "program": "our DFT code", "known_error": "In our tests on 74 crystals, none a known magnet or with a U, 83 quadrupole couplings lay typically 10% from the measured ones, but small ones can be far off, and in four salts with nearly degenerate d orbitals Fe's Mössbauer splittings were mostly 1.6 to 3 times too large."}, "notes": ["The gradients are for atoms at rest. Vzz is the tensor's principal value of largest size. A coupling is the size of eQVzz/h, for the isotope's tabulated quadrupole moment Q (Stone, IAEA, INDC(NDS)-0833, 2021).", "Spin–orbit coupling is left out, which can move the gradients at and beside Au. In our tests it moved some heavy elements' by next to nothing, and Bi's in Bi₂Se₃ by over half.", "The gradient at Ni is less sure than the known error says. In our repeats of gradients over 0.3 × 10²¹ V/m² that passed our other checks, our DFT code's and VASP's sizes differed by over a quarter at 17 of 48 sites of Ni and 12 of 44 of Ir, against 4% of all others.", "The gradients are those of the magnetic state, whose order, uneven filling of the orbitals or slight distortion can give a site a gradient or an asymmetry that the structure's symmetry forbids. Where it makes a site's atoms differ, the largest is given. An NQR line leaves out the hyperfine field of that order, which would split it."], "caution": "The crystal's structure or ground state is in some doubt; see the notes after the results.", "structure": {"cell": {"a": 3.81}, "sites": [["Ni", "3c", 0, 0.5, 0.5], ["Au", "1a", 0, 0, 0], ["C", "1b", 0.5, 0.5, 0.5]], "relaxed_in": "r²SCAN", "starting_structure": "a calculated one from the Alexandria database"}, "values": {"sites": {"Ni": {"Vzz_1e21_V_per_m2": 4.95, "asymmetry": 0.0, "Vzz_axis": "along ⟨100⟩ (towards a neighbouring C)", "isotope": "61Ni", "quadrupole_coupling_size_MHz": 19.4, "highest_NQR_line_MHz": 9.7}, "Au": {"Vzz_1e21_V_per_m2": 0.0}, "C": {"Vzz_1e21_V_per_m2": 0.0}}}, "ground_state": {"method": "r²SCAN", "program": "our DFT code", "energy_above_hull_meV_per_atom": 114, "magnetic_order": "ferromagnetic"}, "notes_on_the_results": {"notes": ["Among the atoms of Ni, Vzz lies along 3 different directions.", "By Löwdin's projections, Ni's d orbitals hold 8.79 electrons, and dxy + dx²−y² − (dxz + dyz)/2 − dz² is +0.45, with z along the axis of Vzz. These counts move charge from anions to cations, so they compare only between sites with like neighbours, and to about 0.03 electron. A positive imbalance makes Vzz more positive, but uneven p orbitals, which aren't counted, often outweigh it.", "The remaining notes are on the crystal's structure and ground state.", "DFT often gives a metal weak moments that the real one lacks, so this one's may not be real."]}, "run_times": {"this_property": ["Our DFT code, r²SCAN single point with electric field gradients, 2 runs (5 atoms, spin-polarised): 25 s (3,456 k-points) and 39 s (6,750 k-points) on 4 vCPUs (AMD EPYC).", "Our DFT code, r²SCAN single point (5 atoms, 1,458 k-points, spin-polarised): 17 s on 4 vCPUs (AMD EPYC).", "Together these used 5.4 vCPU-minutes."]}}